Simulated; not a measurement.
{"formula": "Sr2PuO4", "space_group": "Pbam", "property": "refractive index and optical absorption", "method": {"name": "r²SCAN by independent particles, moved to HSE06's gap, without excitons, local fields, phonons or spin–orbit coupling", "program": "dft", "known_error": "We have no test on magnets, and in our tests on 54 other crystals with direct gaps over 1.2 eV, it missed the refractive index measured below the gap by 3% on average."}, "notes": ["Spin–orbit coupling, which is left out, splits a partly filled f shell, and may change the gap and this spectrum markedly.", "The onsets share the error of HSE06's gap. We have no test on such magnets, and in our tests on four magnetic dioxides of actinides HSE06 missed the measured gap by 0.3 eV on average.", "The remaining notes are on the crystal's structure and ground state.", "A partly filled 5f shell has several states in r²SCAN, and a calculation can end in one that is up to 0.1 eV per atom above the lowest, with another gap and another ranking of the magnetic orders.", "r²SCAN puts the filled 5f levels of plutonium too high and the empty ones too low, so the real gap may be much wider than r²SCAN's, as it was by 1.5 to 2 eV in our tests of three dioxides.", "r²SCAN can choose the wrong magnetic order, or give one to a crystal that really has none."], "caution": "Some of these results are doubtful; see the notes after them.", "values": {"refractive_index_at_long_wavelengths": 1.91, "electronic_permittivity": 3.66, "refractive_index_at_589_nm": 1.95, "refractive_index_at_589_nm_by_polarisation": {"along a": 1.91, "along b": 1.96, "along c": 1.98}, "birefringence_at_long_wavelengths": 0.06, "birefringence_at_589_nm": 0.068, "abbe_number": 35, "onset_of_direct_absorption_at_1_per_μm_eV": 3.55, "onset_above_band_gap_eV": 0.06, "onset_of_direct_absorption_at_10_per_μm_eV": 4.99, "direct_absorption_at_589_nm_per_μm": 0, "efficiency_of_an_ideal_solar_cell_0.5_μm_thick_by_direct_absorption_percent": 0.9}, "structure": {"cell": {"a": 6.113, "b": 10.306, "c": 3.589}, "sites": [["Sr", "4g", 0.0639, 0.3205, 0], ["Pu", "2b", 0, 0, 0.5], ["O", "4g", 0.2243, 0.0453, 0], ["O", "4h", 0.1419, 0.8073, 0.5]], "relaxed_in": "r²SCAN", "starting_structure": "a calculated one from the Open Quantum Materials Database"}, "ground_state": {"method": "r²SCAN", "program": "dft", "energy_above_hull_meV_per_atom": 0, "magnetic_order": "antiferromagnetic"}, "notes_on_the_results": {"notes": ["Every transition is moved up by 2.05 eV, which makes the least direct gap 3.51 eV, as in HSE06. The band gap in HSE06 is 3.49 eV, and without phonons nothing is absorbed between the two.", "The transition across r²SCAN's least direct gap is forbidden or nearly so: its Kane energy 2|p|²/m is under 0.01 eV. No transition at that point up to 3.0 eV higher has a mean Kane energy of 1 eV.", "Some polarisation reaches 1 per μm at 3.52 eV, and at 3.70 eV all of them do, a spread of 0.18 eV. By axis, it is first reached at 3.57 eV along a, 3.52 eV along b and 3.65 eV along c. In between, the strongest absorption falls back to 1.6 per μm, at 3.69 eV.", "Up to 11 eV, the mean ε₂, smoothed by 0.1 eV, has peaks of 0.25 at 4.0 eV, 0.67 at 5.0 eV, 2.0 at 6.0 eV and 4.3 at 7.7 eV.", "The shift exceeds the gap that it corrects, so the strength of the absorption near the edge is uncertain. Where that absorption is strong, the index is uncertain too, even at long wavelengths. In a magnet one shift for all transitions is crude, and those within an ion's own shell, which colour many such crystals, are missing. With Pu, spin–orbit coupling could lower the edge by anything from almost nothing to about 1.2 eV, and no value from this spectrum is corrected for that. If p, d or f levels of Pu form a band edge, spin–orbit coupling mixes them, which can brighten a weak or forbidden transition, though not one that parity forbids, and can shrink the spread between polarisations. r²SCAN misplaces the f levels of Pu, so the transitions from or to them are unreliable.", "The remaining notes are on the crystal's structure and ground state.", "The ground state's moments on plutonium are the spins alone, without the orbital moments that spin–orbit coupling brings. The real moments on plutonium, and their order, may be quite different, or they may vanish."]}, "run_times": {"this_property": ["HSE06 single point with band energies, 2 runs (28 atoms, 18 k-points, bands at 5 k-points, spin-polarised): 9.5 to 14 min each on 16 vCPUs (Intel Xeon).", "PBEsol+U single point, 2 runs (28 atoms, 8 k-points, spin-polarised): 29 to 40 s each on 4 vCPUs (Intel Xeon).", "PBEsol+U search for the lowest filling of the orbitals (28 atoms, 8 k-points, spin-polarised, light settings): 4.1 min on 4 vCPUs (Intel Xeon).", "r²SCAN single point with independent-particle optics, 2 runs (28 atoms, 96 k-points, spin-polarised): 1.9 min (1 k-point for the optics, 125 empty bands) and 27 min (181 empty bands, k·p interpolation between the k-points) on 16 vCPUs (Intel Xeon).", "Together these used 14 vCPU-hours."]}}